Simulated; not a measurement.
{"formula": "Ca2PdCl8", "space_group": "C2/m", "property": "band gap", "method": {"name": "HSE06, without phonons or spin–orbit coupling, but for the values that name the coupling", "program": "dft", "known_error": "We have no test on such crystals, and in our tests on nine compounds of Pd, Pt or Ir without moments, none an oxide, fluoride or chloride, HSE06 missed the measured gap by 0.3 eV on average, either way."}, "notes": ["Coordinates of k are in the reciprocal axes of the conventional cell."], "values": {"band_gap_eV": 2.04, "gap_type": "indirect", "valence_top_at": "Γ", "conduction_bottom_at": "zone-boundary point k = (0.5, 0.5, −0.5)", "least_direct_gap_eV": 2.22, "least_direct_gap_at": "zone-boundary point k = (0.5, 0.5, −0.5)", "band_gap_with_spin_orbit_eV": 2.04}, "structure": {"cell": {"a": 13.814, "b": 6.139, "c": 6.733, "beta": 92.08}, "sites": [["Ca", "4i", 0.1376, 0, 0.5468], ["Pd", "2a", 0, 0, 0], ["Cl", "4i", 0.1667, 0, 0.9509], ["Cl", "4i", 0.3151, 0, 0.4286], ["Cl", "8j", 0.0237, 0.2483, 0.2563]], "relaxed_in": "r²SCAN+rVV10", "starting_structure": "a calculated one from the Alexandria database"}, "ground_state": {"method": "r²SCAN+rVV10", "program": "dft", "energy_above_hull_meV_per_atom": 73, "band_gap_eV": 1.33, "magnetic_order": "none"}, "notes_on_the_results": {"notes": ["Spin–orbit coupling doesn't change the gap in r²SCAN on this structure, and so is taken not to change HSE06's."]}, "run_times": {"this_property": ["HSE06 single point with band energies (11 atoms, 50 k-points, bands at 6 k-points): 27 s on 16 vCPUs (Intel Xeon).", "r²SCAN single point, 2 runs (11 atoms): 12 s (36 k-points) and 20 s (144 k-points) on 4 vCPUs (Intel Xeon).", "r²SCAN single point with band energies (11 atoms, 36 k-points, bands at 87 k-points): 7 s on 16 vCPUs (Intel Xeon).", "r²SCAN single point with band energies, 2 runs (11 atoms, 36 k-points): 17 s (bands at 33 k-points) and 17 s (bands at 15 k-points) on 4 vCPUs (Intel Xeon).", "r²SCAN+SOC single point with band energies (11 atoms, 36 k-points, with a search for the band edges over many further k-points): 29 s on 16 vCPUs (Intel Xeon).", "Together these used 21 vCPU-minutes.", "Of these, the runs added for a study of the band edges with spin–orbit coupling (methods run: r²SCAN, r²SCAN+SOC) used 14 vCPU-minutes.", "A calculation may also rest on runs that weren't added for it."]}}